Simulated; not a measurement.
{"subject": "Diffusion of Ge along the coincidence interface of Cu(111) with Ti-terminated TiN(111)", "series": ["Solutes and the host's own atoms diffusing along the coincidence interface of Cu(111) with Ti-terminated TiN(111), in which the moving element changes", "Diffusion of Ge along interfaces of Cu (fcc), in which the liner or cap changes"], "method": "Plane-wave PAW r²SCAN, at a cutoff of 510 eV, with no spin–orbit coupling, zero-point energy, tunnelling or entropy. The periodic cell has 147 sites and one defect, 8.8 Å from its images. Its size is fixed, as are the atoms at its second interface, 14.7 Å away through the Cu and 9.6 Å on the other side. The perfect crystal's cell has 108 sites, and meshes that are about as dense. A learned potential proposed the defect's forms and the hops between them, some of several atoms at once, from 4.5 Å into the Cu, where heights are negative, to 1.0 Å beyond the interface. The guest wasn't tried on the sites of the TiN or inside that, where it may lie lower. An optimiser of ours then relaxed on r²SCAN's forces the forms that might be lowest, and the forms and saddles of the lowest routes, aiming at 0.03 eV/Å, on 6 k-points and with a Gaussian smearing of 0.25 eV. Those runs had no spin. Hops in which atoms pass from site to site in a ring round the cell were left out. Each relaxed hop was traced from end to end, in steps that move no atom by more than about 1 Å, so a short one may have no points but its ends and its top. No frequencies were calculated. Each energy is a single point on 35 k-points, with a search for lower electronic states, extrapolated from a smearing of 0.15 eV. There the program solves a few k-points and interpolates to the rest, and the search's trials take a coarser mesh. The other methods are such single points on r²SCAN's deciding structures, on 35 k-points, scaled to their own volume of Cu: PBEsol (480 eV, lengths × 0.9964) and RPBE (480 eV, lengths × 1.0269). Lengths, charges and moments are r²SCAN's. A route is a chain of hops that carries Ge on without end, at least partly along the named direction, and its migration barrier is its highest point over that defect's lowest form. A guest and its vacancy or extra atom travel together, within about half the cell's width, so routes on which they part are left out. Each activation energy counts from the lowest state in its own cell, so where the interface binds the mover it can have a higher one than the crystal and still carry more. An activation energy adds the cost of forming that defect from the lowest state of Ge in the same cell, with the host's atoms taken from or given to the perfect crystal.", "known_errors": "In random cases without a gap, a second search, twice as hard and on another potential, changed the easiest direction's value by 0.03 eV on average (2% of the mean value), and by over 0.1 eV in 4 of 32, and the other direction's by 0.02 eV on average (1% of the mean value), and by over 0.1 eV in 3 of 32. In tests, mostly of metals' grain boundaries, a new search in a cell of about twice the area changed the easiest direction's value by 0.15 eV on average (8% of the mean value), and by over 0.1 eV in 7 of 12, and the other direction's by 0.13 eV on average (6% of the mean value), and by over 0.1 eV in 3 of 11. One ordered boundary or interface at 0 K isn't a real one, which is more disordered and has many routes.", "lab_check": "This sort missed its lab check, of activation energies along wires' interfaces. Differences between liners or caps were off by 0.39 eV, or 128% of their measured size. Real liners and caps are often amorphous, and ours are crystals.", "clean_interface": {"method": "r²SCAN", "surface_cells_of_wire_and_partner": [4, 3], "angle_between_their_shortest_lattice_vectors_deg": 30.0, "wire_strain_percent": 0, "partner_principal_strains_percent": [-2.4, -2.4], "wire_thickness_A": 14.7, "partner_thickness_A": 9.6, "wire_atoms_in_a_full_layer": 12, "wire_atoms_added_at_the_interface": 0, "wires_outer_layers": [{"atoms": 12, "spacing_from_the_partners_first_layer_A": 2.27}], "pairs_across_the_interface": {"Cu-N": {"shortest_A": 3.52}, "Cu-Ti": {"shortest_A": 2.5, "within_3.5_A": {"pairs_per_nm2": 54.2, "mean_A": 2.87}}}, "work_of_separation_J_m2": 3.65, "work_of_parting_one_layer_within_the_wire_J_m2": 3.0, "found_by": "learned potentials' searches over translations and the number of the wire's atoms, with the lowest forms relaxed in r²SCAN. The orientation and termination were chosen, and the interface was kept sharp."}, "doubts": ["Some of these results are doubtful; see the notes after them."], "in_the_perfect_crystal": [{"defect": "Ge on a site", "searched": {"PET-MAD": {"starts": 5, "forms": 1}, "r²SCAN": {"forms": 1}}, "forms": [{"form": "A", "Ge": {"neighbours_A": {"Cu": [2.55, 2.55, 2.55, 2.55, 2.55, 2.55, 2.55, 2.55, 2.55, 2.55, 2.55, 2.55]}, "next_atom_beyond_those_A": 3.59, "Voronoi_volume_A3": 11.8, "from_the_nearest_Cu_site_A": 0.0, "Bader_charge_e": -0.04}, "over_the_lowest_form_eV": {"r²SCAN": 0.0}}], "lowest_form_over_the_lowest_state_of_Ge_here_eV": {"r²SCAN": 0.0, "PBEsol": 0.0, "RPBE": 0.0}}, {"defect": "Ge in place of Cu, with one Cu vacancy", "searched": {"PET-MAD": {"starts": 20, "forms": 6, "paths": 10}, "r²SCAN": {"forms": 1, "paths": 2, "further_tops_looked_at": 2}}, "forms": [{"form": "A", "Ge": {"neighbours_A": {"Cu": [2.5, 2.5, 2.5, 2.5, 2.54, 2.54, 2.58, 2.58, 2.58, 2.58, 2.6]}, "next_atom_beyond_those_A": 3.53, "Voronoi_volume_A3": 12.6, "from_the_nearest_Cu_site_A": 0.07, "Bader_charge_e": -0.03}, "emptiest_Cu_site_before_it_was_emptied": {"neighbours_A": {"Cu": [2.53, 2.53, 2.53, 2.53, 2.53, 2.53, 2.53, 2.53, 2.53, 2.53, 2.53, 2.53]}, "next_atom_beyond_those_A": 3.58, "Voronoi_volume_A3": 11.4}, "nearest_atom_to_that_site_now_A": 2.45, "Ge_to_that_A": 2.45, "over_the_lowest_form_eV": {"r²SCAN": 0.0}}], "lowest_form_over_the_lowest_state_of_Ge_here_eV": {"r²SCAN": 0.95, "PBEsol": 1.05, "RPBE": 0.84}, "main_hops": [{"hop": 1, "between_forms": ["A", "A"], "atoms_that_move_A": [["Ge", 2.38]], "Ge_at_the_top": {"neighbours_A": {"Cu": [2.33, 2.33, 2.33, 2.33, 2.76, 2.76, 2.76, 2.76]}, "next_atom_beyond_those_A": 3.33, "Voronoi_volume_A3": 14.6, "Bader_charge_e": 0.11}, "top_over_its_two_ends_eV": {"r²SCAN": [0.59, 0.59]}, "top_over_the_lowest_form_eV": {"r²SCAN": 0.59}}, {"hop": 2, "between_forms": ["A", "A"], "atoms_that_move_A": [["Cu", 2.5]], "Cu_at_the_top": {"neighbours_A": {"Cu": [2.32, 2.34, 2.35, 2.71, 2.71, 2.76, 2.76], "Ge": [2.34]}, "next_atom_beyond_those_A": 3.29, "Voronoi_volume_A3": 14.5, "Bader_charge_e": 0.08}, "top_over_its_two_ends_eV": {"r²SCAN": [0.8, 0.8]}, "top_over_the_lowest_form_eV": {"r²SCAN": 0.8}}], "lowest_route_in_any_direction": {"hops_in_a_repeat": 4, "repeat_A": 2.53, "highest_hop": 2, "migration_barrier_eV": {"r²SCAN": 0.8, "PBEsol": 0.82, "RPBE": 0.68}}}, {"defect": "Ge as an interstitial, or on a site beside an interstitial Cu atom", "not_calculated": "The learned potential put this defect's forms, and any routes that it found, over 1 eV above another's."}], "at_the_interface": [{"defect": "Ge on a site", "searched": {"PET-MAD": {"starts": 20, "forms": 4}, "r²SCAN": {"forms": 2}}, "forms": [{"form": "A", "Ge": {"height_A": -1.05, "neighbours_A": {"Cu": [2.41, 2.41, 2.41, 2.63, 2.63, 2.63, 2.69, 2.69, 2.69], "Ti": [2.74, 2.74, 2.74]}, "next_atom_beyond_those_A": 3.67, "Voronoi_volume_A3": 12.5, "from_the_nearest_Cu_site_A": 0.02}, "over_the_lowest_form_eV": {"r²SCAN": 0.0}}], "lowest_form_over_the_lowest_state_of_Ge_here_eV": {"r²SCAN": 0.0, "PBEsol": 0.0, "RPBE": 0.0}}, {"defect": "Ge in place of Cu, with one Cu vacancy", "searched": {"PET-MAD": {"starts": 96, "forms": 66, "paths": 144}, "r²SCAN": {"forms": 13, "paths": 9, "further_tops_looked_at": 7}}, "forms": [{"form": "A", "Ge": {"height_A": -1.01, "neighbours_A": {"Cu": [2.47, 2.47, 2.51, 2.53, 2.54, 2.62, 2.74, 2.89], "Ti": [2.64, 2.65, 3.02]}, "next_atom_beyond_those_A": 3.49, "Voronoi_volume_A3": 13.9, "from_the_nearest_Cu_site_A": 0.48, "Bader_charge_e": -0.55}, "emptiest_Cu_site_before_it_was_emptied": {"height_A": -1.16, "neighbours_A": {"Cu": [2.4, 2.49, 2.53, 2.53, 2.54, 2.54, 2.54, 2.59, 2.66], "Ti": [2.5]}, "next_atom_beyond_those_A": 3.12, "Voronoi_volume_A3": 12.5}, "nearest_atom_to_that_site_now_A": 1.93, "Ge_to_that_A": 1.93, "over_the_lowest_form_eV": {"r²SCAN": 0.0}}, {"form": "B", "Ge": {"height_A": -1.03, "neighbours_A": {"Cu": [2.48, 2.48, 2.5, 2.52, 2.54, 2.61, 2.8, 2.92], "Ti": [2.57, 2.74]}, "next_atom_beyond_those_A": 3.23, "Voronoi_volume_A3": 14.0, "from_the_nearest_Cu_site_A": 0.56, "Bader_charge_e": -0.52}, "emptiest_Cu_site_before_it_was_emptied": {"height_A": -1.16, "neighbours_A": {"Cu": [2.4, 2.49, 2.53, 2.53, 2.54, 2.54, 2.54, 2.59, 2.66], "Ti": [2.5]}, "next_atom_beyond_those_A": 3.12, "Voronoi_volume_A3": 12.5}, "nearest_atom_to_that_site_now_A": 1.96, "Ge_to_that_A": 2.24, "over_the_lowest_form_eV": {"r²SCAN": 0.1}}, {"form": "C", "Ge": {"height_A": -1.03, "neighbours_A": {"Cu": [2.46, 2.48, 2.51, 2.53, 2.57, 2.64, 2.71, 2.87], "Ti": [2.57, 2.74]}, "next_atom_beyond_those_A": 3.17, "Voronoi_volume_A3": 13.9, "from_the_nearest_Cu_site_A": 0.51, "Bader_charge_e": -0.52}, "emptiest_Cu_site_before_it_was_emptied": {"height_A": -1.16, "neighbours_A": {"Cu": [2.4, 2.49, 2.53, 2.53, 2.54, 2.54, 2.54, 2.59, 2.66], "Ti": [2.5]}, "next_atom_beyond_those_A": 3.12, "Voronoi_volume_A3": 12.5}, "nearest_atom_to_that_site_now_A": 1.94, "Ge_to_that_A": 2.31, "over_the_lowest_form_eV": {"r²SCAN": 0.12}}, {"form": "D", "Ge": {"height_A": -1.1, "neighbours_A": {"Cu": [2.41, 2.47, 2.51, 2.51, 2.57, 2.63, 2.66, 2.75], "Ti": [2.58, 2.81, 3.04]}, "next_atom_beyond_those_A": 3.42, "Voronoi_volume_A3": 13.5, "from_the_nearest_Cu_site_A": 0.38, "Bader_charge_e": -0.49}, "emptiest_Cu_site_before_it_was_emptied": {"height_A": -1.16, "neighbours_A": {"Cu": [2.4, 2.49, 2.53, 2.53, 2.54, 2.54, 2.54, 2.59, 2.66], "Ti": [2.5]}, "next_atom_beyond_those_A": 3.12, "Voronoi_volume_A3": 12.5}, "nearest_atom_to_that_site_now_A": 1.95, "Ge_to_that_A": 2.73, "over_the_lowest_form_eV": {"r²SCAN": 0.21}}, {"form": "E", "Ge": {"height_A": -1.05, "neighbours_A": {"Cu": [2.37, 2.44, 2.46, 2.49, 2.62, 2.8, 2.94], "Ti": [2.56, 2.72]}, "next_atom_beyond_those_A": 3.02, "Voronoi_volume_A3": 13.7, "from_the_nearest_Cu_site_A": 0.98, "Bader_charge_e": -0.47}, "emptiest_Cu_site_before_it_was_emptied": {"height_A": -1.16, "neighbours_A": {"Cu": [2.4, 2.49, 2.53, 2.53, 2.54, 2.54, 2.54, 2.59, 2.66], "Ti": [2.5]}, "next_atom_beyond_those_A": 3.12, "Voronoi_volume_A3": 12.5}, "nearest_atom_to_that_site_now_A": 1.43, "Ge_to_that_A": 4.08, "host_atoms_well_off_their_sites": 6, "over_the_lowest_form_eV": {"r²SCAN": 0.37}}, {"form": "F", "Ge": {"height_A": -1.07, "neighbours_A": {"Cu": [2.43, 2.51, 2.54, 2.56, 2.57, 2.58, 2.69, 2.7, 2.7], "Ti": [2.59, 2.78, 3.08]}, "next_atom_beyond_those_A": 3.43, "Voronoi_volume_A3": 12.9, "from_the_nearest_Cu_site_A": 0.43, "Bader_charge_e": -0.46}, "emptiest_Cu_site_before_it_was_emptied": {"height_A": -1.16, "neighbours_A": {"Cu": [2.4, 2.49, 2.53, 2.53, 2.54, 2.54, 2.54, 2.59, 2.66], "Ti": [2.5]}, "next_atom_beyond_those_A": 3.12, "Voronoi_volume_A3": 12.5}, "nearest_atom_to_that_site_now_A": 1.92, "Ge_to_that_A": 3.76, "over_the_lowest_form_eV": {"r²SCAN": 0.43}}], "main_hops": [{"hop": 1, "between_forms": ["E", "C"], "atoms_that_move_A": [["Ge", 1.41], ["Cu", 1.15], ["Cu", 1.12], ["Cu", 1.08], ["Cu", 0.97], ["Cu", 0.81]], "Ge_at_the_top": {"height_A": -0.97, "neighbours_A": {"Cu": [2.34, 2.36, 2.4, 2.47, 2.63, 2.93], "Ti": [2.53, 2.75]}, "next_atom_beyond_those_A": 2.95, "Voronoi_volume_A3": 13.6, "Bader_charge_e": -0.51}, "top_over_its_two_ends_eV": {"r²SCAN": [0.28, 0.53]}, "top_over_the_lowest_form_eV": {"r²SCAN": 0.65}}, {"hop": 2, "between_forms": ["F", "D"], "atoms_that_move_A": [["Cu", 2.56]], "Cu_at_the_top": {"height_A": -1.07, "neighbours_A": {"Cu": [2.31, 2.38, 2.41, 2.64, 2.76], "Ti": [2.6, 2.63]}, "next_atom_beyond_those_A": 3.1, "Voronoi_volume_A3": 15.0, "Bader_charge_e": -0.38}, "top_over_its_two_ends_eV": {"r²SCAN": [0.37, 0.6]}, "top_over_the_lowest_form_eV": {"r²SCAN": 0.81}}], "lowest_route_along_[-101]": {"highest_hop": 2, "migration_barrier_eV": {"r²SCAN": 0.81, "PBEsol": 0.78, "RPBE": 0.66}}, "lowest_route_along_[1-21]": {"highest_hop": 2, "migration_barrier_eV": {"r²SCAN": 0.81, "PBEsol": 0.78, "RPBE": 0.66}}}, {"defect": "Ge as an interstitial, or on a site beside an interstitial Cu atom", "searched": {"PET-MAD": {"starts": 104, "forms": 30, "paths": 402}, "r²SCAN": {"forms": 1, "further_tops_looked_at": 7}}, "forms": [{"form": "A", "Ge": {"height_A": -0.83, "neighbours_A": {"Cu": [2.24, 2.33, 2.51, 2.53, 2.55, 2.56, 2.72], "Ti": [2.56, 2.61, 2.73]}, "next_atom_beyond_those_A": 2.97, "Voronoi_volume_A3": 12.1, "from_the_nearest_Cu_site_A": 0.31}, "Cu_atom_farthest_off_a_site": {"height_A": -2.42, "neighbours_A": {"Cu": [2.13, 2.23, 2.25, 2.3, 2.38, 2.45, 2.6], "Ge": [2.24]}, "next_atom_beyond_those_A": 2.76, "Voronoi_volume_A3": 10.2, "from_the_nearest_Cu_site_A": 1.1}, "Ge_to_that_A": 2.24, "host_atoms_well_off_their_sites": 2, "over_the_lowest_form_eV": {"r²SCAN": 0.0}}], "main_hops": [], "lowest_route_along_[-101]": "None was finished.", "lowest_route_along_[1-21]": "None was finished."}], "result": {"in the perfect crystal": {"carried_in_r²SCAN_by": "Ge in place of Cu, with one Cu vacancy", "activation_energy_eV": {"r²SCAN": 1.75, "PBEsol": 1.88, "RPBE": 1.52}}, "along [-101]": {"carried_in_r²SCAN_by": "Ge in place of Cu, with one Cu vacancy", "activation_energy_eV": {"r²SCAN": 1.43, "PBEsol": 1.53, "RPBE": 1.29}}, "along [1-21]": {"carried_in_r²SCAN_by": "Ge in place of Cu, with one Cu vacancy", "activation_energy_eV": {"r²SCAN": 1.43, "PBEsol": 1.53, "RPBE": 1.29}}, "segregation_energy_eV_negative_if_bound": {"r²SCAN": -0.57, "PBEsol": -0.54, "RPBE": -0.51}, "easiest_top_over_the_lowest_state_in_the_perfect_crystal_eV": {"r²SCAN": 0.86, "PBEsol": 0.99, "RPBE": 0.78}, "with_the_segregation_energy_counted": {"about": "That difference plus the segregation energy is the change in the activation energy of the flux of Ge, while it's dilute and in equilibrium with the perfect crystal. A strongly bound one soon fills its sites, and then gains less."}, "log10_rates": {"about": "The common logarithm of (kT/h) exp(−E/kT), per second, with that activation energy as E. The prefactor is assumed, and entropies and correlation are left out, so it may be off by a few powers of ten.", "at_100_C": {"easiest direction": {"r²SCAN": -6.4, "PBEsol": -7.8, "RPBE": -4.5, "spread": 3.3}, "perfect crystal": {"r²SCAN": -10.7, "PBEsol": -12.5, "RPBE": -7.6, "spread": 4.9}}, "at_400_C": {"easiest direction": {"r²SCAN": 2.4, "PBEsol": 1.7, "RPBE": 3.5, "spread": 1.8}, "perfect crystal": {"r²SCAN": 0.0, "PBEsol": -0.9, "RPBE": 1.8, "spread": 2.7}}}}, "structures": {"of": "Ge in place of Cu, with one Cu vacancy, at the interface, relaxed in r²SCAN", "cell_A": [[7.5849, 4.3791, 0.0], [-7.5849, 4.3791, 0.0], [0.0, 0.0, 24.2582]], "interface_at_z_A": 12.13, "symbols": "N N N Ti Ti Ti N N N Ti Ti Ti N N N Ti Ti Ti Cu Cu Cu Cu Cu Cu Cu Cu Cu Cu Cu Cu Ti Ti Ti N N N Ti Ti Ti N N N Ti Ti Ti Ti Ti Ti N N N Ti Ti Ti N N N Ti Ti Ti Ti Ti Ti N N N Ti Ti Ti N N N Ti Ti Ti Cu Cu Cu Cu Cu Cu Cu Cu Cu Cu Cu Cu Cu Cu Cu Cu Cu Cu Cu Cu Cu Cu Cu Cu Cu Cu Cu Cu Cu Cu Cu Cu Cu Cu Cu Cu Cu Cu Cu Cu Cu Cu Cu Cu Cu Cu Cu Cu Cu Cu Cu Cu Cu Cu Cu Cu Cu Cu Cu Cu Cu Cu Cu Cu Cu Cu Cu Cu Cu Cu Ge", "lowest_form_A": [[-1.7, 2.94, 19.38], [0.83, 1.48, 19.42], [3.36, 0.02, 19.42], [2.54, 1.51, 20.56], [-2.52, 4.37, 20.56], [-0.04, 2.94, 20.56], [-4.22, 7.32, 19.38], [-1.7, 5.86, 19.42], [0.83, 4.4, 19.42], [0.01, 5.89, 20.56], [-5.05, 8.75, 20.56], [-2.57, 7.32, 20.56], [0.83, 7.32, 19.38], [3.36, 5.86, 19.42], [5.89, 4.4, 19.42], [5.06, 5.89, 20.56], [0.01, 8.75, 20.56], [2.49, 7.32, 20.56], [0.97, 2.94, 22.84], [2.03, 0.63, 22.84], [4.56, 0.86, 22.84], [-1.7, 2.94, 22.77], [-1.56, 7.32, 22.84], [-0.5, 5.01, 22.84], [2.03, 5.24, 22.84], [-4.22, 7.32, 22.77], [3.5, 7.32, 22.84], [4.56, 5.01, 22.84], [7.08, 5.24, 22.84], [0.83, 7.32, 22.77], [2.52, 1.52, 13.26], [-2.52, 4.37, 13.25], [-0.03, 2.98, 13.3], [-0.85, 1.49, 14.4], [1.65, 0.05, 14.4], [1.67, 2.96, 14.43], [3.36, 0.04, 15.63], [-1.7, 2.96, 15.66], [0.82, 1.49, 15.63], [-0.01, 0.03, 16.9], [-0.01, 2.95, 16.91], [2.51, 1.49, 16.91], [1.67, 2.94, 18.18], [-0.85, 1.48, 18.18], [1.68, 0.03, 18.18], [-0.01, 5.92, 13.26], [-5.05, 8.76, 13.26], [-2.56, 7.34, 13.26], [-3.38, 5.86, 14.41], [-0.86, 4.43, 14.43], [-0.86, 7.36, 14.4], [0.83, 4.42, 15.64], [-4.23, 7.33, 15.65], [-1.7, 5.87, 15.64], [-2.54, 4.41, 16.91], [-2.54, 7.33, 16.91], [-0.01, 5.87, 16.91], [-0.86, 7.32, 18.18], [-3.38, 5.86, 18.18], [-0.85, 4.41, 18.18], [5.03, 5.9, 13.3], [-0.02, 8.8, 13.11], [2.48, 7.35, 13.26], [1.67, 5.87, 14.4], [4.2, 4.41, 14.43], [4.18, 7.34, 14.43], [5.89, 4.42, 15.63], [0.82, 7.34, 15.62], [3.35, 5.88, 15.64], [2.52, 4.41, 16.91], [2.51, 7.33, 16.91], [5.04, 5.87, 16.91], [4.2, 7.32, 18.18], [1.68, 5.86, 18.18], [4.21, 4.41, 18.18], [2.15, 2.14, 0.66], [3.39, -0.03, 0.66], [0.83, -0.04, 0.66], [-0.39, 2.19, 0.66], [3.42, 1.38, 2.73], [2.14, 3.57, 2.73], [-0.38, 3.58, 2.73], [0.89, 1.38, 2.73], [-0.35, 0.61, 4.81], [-1.61, 2.8, 4.79], [0.91, 2.8, 4.8], [2.17, 0.61, 4.8], [0.94, -0.17, 6.88], [-0.33, 2.02, 6.88], [2.19, 2.03, 6.86], [3.47, -0.17, 6.86], [-0.29, 3.41, 8.93], [0.97, 1.23, 8.95], [3.44, 1.27, 8.91], [2.22, 3.45, 8.93], [1.09, 2.59, 11.05], [2.24, 0.37, 11.02], [-0.38, 6.52, 0.66], [0.86, 4.35, 0.66], [-1.7, 4.34, 0.66], [-2.92, 6.57, 0.66], [0.89, 5.77, 2.73], [-0.38, 7.95, 2.73], [-2.91, 7.96, 2.73], [-1.64, 5.76, 2.72], [-2.88, 4.99, 4.79], [-4.15, 7.18, 4.79], [-1.62, 7.18, 4.8], [-0.35, 4.99, 4.79], [-1.58, 4.22, 6.86], [-2.86, 6.4, 6.86], [-0.33, 6.42, 6.85], [0.93, 4.22, 6.87], [-2.82, 7.8, 8.94], [-1.56, 5.65, 8.9], [0.92, 5.66, 8.91], [-0.29, 7.85, 8.97], [-1.42, 7.01, 11.02], [-0.31, 4.74, 11.02], [-2.88, 5.03, 10.91], [-4.1, 7.12, 11.06], [4.68, 6.52, 0.65], [5.92, 4.35, 0.66], [3.36, 4.34, 0.66], [2.14, 6.57, 0.66], [5.95, 5.76, 2.73], [4.68, 7.95, 2.73], [2.15, 7.96, 2.73], [3.42, 5.76, 2.72], [2.17, 4.99, 4.79], [0.91, 7.18, 4.79], [3.44, 7.18, 4.79], [4.71, 4.99, 4.8], [3.47, 4.21, 6.86], [2.21, 6.4, 6.85], [4.74, 6.41, 6.86], [5.99, 4.22, 6.89], [2.24, 7.79, 8.94], [3.51, 5.62, 8.9], [6.02, 5.62, 8.96], [4.78, 7.84, 8.93], [3.68, 7.03, 11.03], [4.83, 4.74, 11.05], [2.2, 4.99, 10.91], [0.99, 7.07, 11.05], [-1.44, 2.54, 11.12]], "top_of_the_easiest_route_A": [[-1.7, 2.94, 19.38], [0.83, 1.48, 19.42], [3.36, 0.02, 19.42], [2.54, 1.51, 20.56], [-2.52, 4.37, 20.56], [-0.04, 2.94, 20.56], [-4.22, 7.32, 19.38], [-1.7, 5.86, 19.42], [0.83, 4.4, 19.42], [0.01, 5.89, 20.56], [-5.05, 8.75, 20.56], [-2.57, 7.32, 20.56], [0.83, 7.32, 19.38], [3.36, 5.86, 19.42], [5.89, 4.4, 19.42], [5.06, 5.89, 20.56], [0.01, 8.75, 20.56], [2.49, 7.32, 20.56], [0.97, 2.94, 22.84], [2.03, 0.63, 22.84], [4.56, 0.86, 22.84], [-1.7, 2.94, 22.77], [-1.56, 7.32, 22.84], [-0.5, 5.01, 22.84], [2.03, 5.24, 22.84], [-4.22, 7.32, 22.77], [3.5, 7.32, 22.84], [4.56, 5.01, 22.84], [7.08, 5.24, 22.84], [0.83, 7.32, 22.77], [2.48, 1.48, 13.2], [-2.52, 4.4, 13.2], [-0.04, 2.94, 13.27], [-0.86, 1.47, 14.43], [1.66, 0.02, 14.4], [1.66, 2.93, 14.42], [3.36, 0.03, 15.62], [-1.7, 2.95, 15.64], [0.83, 1.48, 15.64], [-0.01, 0.02, 16.92], [-0.01, 2.94, 16.91], [2.52, 1.48, 16.91], [1.67, 2.94, 18.18], [-0.85, 1.48, 18.19], [1.68, 0.02, 18.18], [0.01, 5.9, 13.26], [-5.05, 8.74, 13.24], [-2.57, 7.31, 13.27], [-3.4, 5.85, 14.39], [-0.85, 4.42, 14.41], [-0.87, 7.31, 14.44], [0.83, 4.4, 15.64], [-4.23, 7.32, 15.63], [-1.7, 5.86, 15.63], [-2.54, 4.4, 16.91], [-2.55, 7.32, 16.91], [-0.01, 5.86, 16.91], [-0.86, 7.32, 18.18], [-3.38, 5.85, 18.18], [-0.85, 4.4, 18.18], [5.05, 5.89, 13.27], [-0.04, 8.73, 13.3], [2.51, 7.32, 13.27], [1.68, 5.85, 14.41], [4.2, 4.4, 14.42], [4.2, 7.34, 14.41], [5.88, 4.4, 15.65], [0.84, 7.32, 15.65], [3.36, 5.86, 15.64], [2.52, 4.4, 16.91], [2.52, 7.32, 16.91], [5.04, 5.86, 16.91], [4.2, 7.32, 18.18], [1.68, 5.85, 18.18], [4.2, 4.4, 18.18], [2.15, 2.19, 0.66], [3.39, 0.02, 0.67], [0.84, 0.01, 0.66], [-0.39, 2.24, 0.66], [3.42, 1.47, 2.73], [2.15, 3.66, 2.72], [-0.38, 3.67, 2.73], [0.9, 1.47, 2.72], [-0.34, 0.74, 4.79], [-1.61, 2.93, 4.8], [0.92, 2.94, 4.78], [2.18, 0.74, 4.8], [0.96, 0.0, 6.89], [-0.31, 2.19, 6.85], [2.21, 2.21, 6.83], [3.47, -0.0, 6.88], [-0.3, 3.62, 8.91], [1.02, 1.46, 8.92], [3.5, 1.49, 8.86], [2.24, 3.68, 8.92], [3.68, 0.53, 11.06], [-0.21, 0.86, 10.98], [-1.58, 2.85, 11.07], [-0.38, 6.56, 0.66], [0.86, 4.4, 0.66], [-1.7, 4.39, 0.66], [-2.92, 6.61, 0.66], [0.89, 5.85, 2.74], [-0.37, 8.04, 2.73], [-2.9, 8.05, 2.72], [-1.64, 5.85, 2.72], [-2.88, 5.11, 4.8], [-4.14, 7.31, 4.78], [-1.61, 7.31, 4.78], [-0.35, 5.12, 4.8], [-1.59, 4.38, 6.89], [-2.84, 6.58, 6.83], [-0.34, 6.58, 6.88], [0.94, 4.4, 6.86], [-2.79, 7.99, 8.88], [-1.6, 5.82, 8.97], [0.9, 5.9, 8.94], [-0.28, 8.07, 8.95], [-1.36, 7.19, 11.04], [-0.42, 4.92, 11.0], [-3.99, 7.28, 11.02], [4.68, 6.56, 0.66], [5.92, 4.4, 0.66], [3.36, 4.39, 0.66], [2.14, 6.61, 0.66], [5.96, 5.85, 2.73], [4.68, 8.03, 2.74], [2.15, 8.04, 2.74], [3.42, 5.85, 2.72], [2.18, 5.12, 4.8], [0.91, 7.31, 4.82], [3.44, 7.3, 4.81], [4.71, 5.12, 4.79], [3.48, 4.39, 6.85], [2.2, 6.58, 6.9], [4.74, 6.58, 6.86], [6.01, 4.39, 6.84], [2.28, 8.04, 9.03], [3.5, 5.81, 8.91], [6.01, 5.85, 8.91], [4.76, 8.04, 9.0], [3.66, 6.98, 11.06], [4.89, 4.88, 10.98], [2.09, 5.25, 10.96], [1.07, 7.48, 11.1], [1.19, 2.9, 11.01]]}, "notes_on_the_results": {"doubts": ["For Ge as an interstitial, or on a site beside an interstitial Cu atom, at the interface: in this narrow cell its displaced atoms can form a row that closes on its own image, which is no lone defect. Such forms were set aside, with the hops whose proposed paths pass them, though one such form lies 2.16 eV lower in r²SCAN, at the relaxations' settings. "]}, "run_times": ["search for forms and paths on the learned potential PET-MAD, 26 runs (107 to 148 atoms): 2 to 4,764 s each on 8 vCPUs (AMD EPYC, Intel Xeon).", "search for forms and paths on the learned potential PET-MAD, 3 runs (146 to 148 atoms): 953 to 4,485 s each on 16 vCPUs (AMD EPYC).", "force constants on the learned potential PET-MAD, from which DFT's optimiser starts, 20 runs (146 to 148 atoms): 44 to 247 s each on 8 vCPUs (AMD EPYC, Intel Xeon).", "r²SCAN relaxations of forms, paths and saddles in the DFT code, 26 runs (146 to 148 atoms): 10 to 106 s each on one H100.", "r²SCAN single point, with a search for lower electronic states, in the DFT code, 15 runs (107 to 148 atoms): 37 to 62 s each on one H100.", "PBEsol stresses of the perfect crystal, for its lattice, in the DFT code (1 atoms): 4 s on 16 vCPUs (AMD EPYC).", "PBEsol single point, with a search for lower electronic states, in the DFT code, 8 runs (107 to 148 atoms): 22 to 40 s each on one H100.", "RPBE stresses of the perfect crystal, for its lattice, in the DFT code (1 atoms): 5 s on 16 vCPUs (AMD EPYC).", "RPBE single point, with a search for lower electronic states, in the DFT code, 8 runs (107 to 148 atoms): 24 to 32 s each on one H100.", "r²SCAN single point, with a search for lower electronic states, in the DFT code (147 atoms): 46 s on one H200.", "PBEsol single point, with a search for lower electronic states, in the DFT code (147 atoms): 26 s on one H200.", "RPBE single point, with a search for lower electronic states, in the DFT code (147 atoms): 28 s on one H200.", "r²SCAN relaxations of forms, paths and saddles in the DFT code, 4 runs (107 to 108 atoms): 306 to 628 s each on 8 vCPUs (AMD EPYC 9755)."]}